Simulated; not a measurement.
{"formula": "LiUSiO5", "space_group": "C2/c", "property": "band gap", "method": {"name": "HSE06, without phonons or spin–orbit coupling", "program": "dft", "known_error": "We have no test on such magnets, and in our tests on four magnetic dioxides of actinides HSE06 missed the measured gap by 0.3 eV on average."}, "notes": ["Spin–orbit coupling, which is left out, splits a partly filled f shell, and may change this gap markedly.", "Coordinates of k are in the reciprocal axes of the conventional cell.", "The remaining notes are on the crystal's structure and ground state.", "The ground state's moments on uranium are the spins alone, without the orbital moments that spin–orbit coupling brings. The real moments on uranium, and their order, may be quite different, or they may vanish.", "r²SCAN+U can choose the wrong magnetic order, or give one to a crystal that really has none."], "values": {"band_gap_eV": 3.99, "gap_type": "direct", "valence_top_at": "Γ", "conduction_bottom_at": "Γ", "least_direct_gap_eV": 3.99, "band_gap_with_spin_orbit_eV": null, "sizes_of_the_largest_moments_within_atomic_spheres_μB": {"U": 0.88}}, "structure": {"cell": {"a": 7.905, "b": 8.236, "c": 7.916, "beta": 119.57}, "sites": [["Li", "4e", 0, 0.3262, 0.25], ["U", "4a", 0, 0, 0], ["Si", "4e", 0, 0.6378, 0.25], ["O", "4e", 0, 0.0934, 0.25], ["O", "8f", 0.0102, 0.2483, 0.587], ["O", "8f", 0.1833, 0.4884, 0.8475]], "relaxed_in": "r²SCAN+U (U = 1 eV on uranium)", "starting_structure": "a calculated one from the Alexandria database"}, "ground_state": {"method": "r²SCAN+U", "program": "dft", "energy_above_hull_meV_per_atom": 17, "band_gap_eV": 2.61, "band_gap_with_spin_orbit_eV": 2.24, "magnetic_order": "antiferromagnetic"}, "notes_on_the_results": {"notes": ["The valence bands are as high at the zone-boundary point k = (0, 0, 0.5), to within 0.01 eV.", "HSE06 with spin–orbit coupling isn't set up here for magnets. The change that the coupling makes in r²SCAN+U would leave a gap of 3.62 eV, but what it does to this partly filled shell there needn't hold in HSE06."]}, "run_times": {"this_property": ["HSE06 single point with band energies, 2 runs (16 atoms, 45 k-points, spin-polarised): 6.0 min (bands at 6 k-points) and 6.4 min (bands at 8 k-points) on 16 vCPUs (Intel Xeon).", "PBEsol+U single point, 2 runs (16 atoms, 18 k-points, spin-polarised): 15 to 19 s each on 4 vCPUs (Intel Xeon).", "PBEsol+U search for the lowest filling of the orbitals (16 atoms, 18 k-points, spin-polarised, light settings): 50 s on 4 vCPUs (Intel Xeon).", "Together these used 3.4 vCPU-hours."]}}